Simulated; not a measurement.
{"formula": "Cs4CdSb2Cl12", "space_group": "R-3m", "property": "band gap", "method": {"name": "HSE06, without phonons or spin–orbit coupling, but for the values that name the coupling", "program": "dft", "known_error": "In our tests on 31 oxides and halides of Zn, Cd, Ga, In, Ge, Sn or Sb, HSE06's gap was nearly always narrower than the measured one, by 0.55 eV on average."}, "notes": ["Whether the gap is direct is left open, since the calculated cell is nearly 2 copies of a smaller one, whose bands it folds together.", "The change that spin–orbit coupling makes to the gap is from HSE06 made self-consistent with it."], "values": {"band_gap_eV": 3.25, "gap_type": null, "least_direct_gap_eV": null, "band_gap_with_spin_orbit_eV": 3.2}, "structure": {"cell": {"a": 7.505, "c": 36.646}, "sites": [["Cs", "6c", 0, 0, 0.1237], ["Cs", "6c", 0, 0, 0.3744], ["Cd", "3a", 0, 0, 0], ["Sb", "6c", 0, 0, 0.2446], ["Cl", "18h", 0.1601, 0.8399, 0.2071], ["Cl", "18h", 0.1621, 0.8379, 0.9586]], "relaxed_in": "r²SCAN+rVV10", "starting_structure": "a calculated one from the Open Quantum Materials Database"}, "ground_state": {"method": "r²SCAN+rVV10", "program": "dft", "energy_above_hull_meV_per_atom": 0, "band_gap_eV": 2.71, "band_gap_with_spin_orbit_eV": 2.67, "magnetic_order": "none"}, "run_times": {"this_property": ["HSE06 single point with band energies (19 atoms, 25 k-points, bands at 3 k-points): 38 s on 16 vCPUs (AMD EPYC).", "HSE06 single point (19 atoms, 16 k-points): 19 s on 16 vCPUs (AMD EPYC).", "HSE06+SOC single point (19 atoms, 16 k-points): 81 s on 32 vCPUs (AMD EPYC).", "Together these used 58 vCPU-minutes."]}}